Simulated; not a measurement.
{"formula": "Sr2AgCuO4", "space_group": "P4/mmm", "property": "Seebeck coefficient against doping and temperature", "of": {"carriers": "holes"}, "method": {"name": "Boltzmann equation at a constant relaxation time, on HSE06's bands with spin–orbit coupling, as our own script fitted them to its levels and r²SCAN's", "program": "The DFT code and BoltzTraP2 26.3.1", "known_error": "In our tests on five undoped semimetals at 300 K, it had the wrong sign in two, and missed the measured coefficients by 8 to 79 μV/K, while it gave another, Fe₂VAl, a false gap of about 1 eV. In later tests with the DFT code on ScAs and WSi₂, whose bands overlap by over 1 eV, it had the right signs, and missed their small coefficients by up to 7 μV/K. Our only test on a doped crystal whose bands overlap by over 0.1 eV in r²SCAN was Cu₃SbSe₄, which is really a semiconductor, and there it missed measured coefficients by up to 370 μV/K."}, "notes": ["Each mass is that of one parabolic band with as many holes and the same conductivity or Seebeck coefficient. Those are of the holes alone, and count the undoped crystal's own among them.", "While one sign of carrier conducts, the coefficient depends on how the relaxation time changes with energy, and not on its length. The second set of values has scattering in proportion to the density of states, which in doped crystals missed measurements by more, nearly always falling short, and sometimes had the wrong sign. Among undoped semimetals it had the measured sign in CoSi, NbP, NbAs, TaAs and ScAs, but on r²SCAN's bands not in Fe₂VAl.", "Doping only moves the Fermi level in the static crystal's bands, which is crude at 10²¹ per cm³. Phonon drag and polarons are left out, and whether the crystal can be so doped or so heated isn't calculated.", "The remaining notes are on the crystal's structure and ground state.", "r²SCAN binds monovalent Cu in oxides too weakly against divalent Cu and the metal, by about 0.1 eV for each Cu atom in our test against measurement. So it makes Cu₂O unstable against CuO and Cu, though the real one is stable."], "caution": "Some of these results are doubtful; see the notes after them.", "values": {"net_doping_per_cm3": [1e+18, 1e+19, 1e+20, 1e+21], "seebeck_coefficient_microvolt_per_K": {"300 K": [16, 16, 15, 14], "600 K": [29, 29, 29, 28], "900 K": [38, 38, 39, 40]}, "seebeck_coefficient_with_scattering_by_density_of_states_microvolt_per_K": {"300 K": [11, 11, 11, 14], "600 K": [13, 14, 16, 27], "900 K": [11, 12, 15, 34]}, "seebeck_coefficient_by_axis_microvolt_per_K": {"a": {"300 K": [16, 16, 16, 15], "600 K": [30, 30, 30, 29], "900 K": [39, 39, 40, 41]}, "c": {"300 K": [-19, -19, -20, -22], "600 K": [-34, -34, -35, -40], "900 K": [-42, -43, -44, -50]}}, "conductivity_over_relaxation_time_1e18_per_ohm_m_s": {"300 K": [130, 130, 130, 170], "600 K": [130, 130, 140, 170], "900 K": [130, 140, 140, 170]}, "conductivity_over_relaxation_time_by_axis_1e18_per_ohm_m_s": {"a": {"300 K": [190, 190, 200, 250], "600 K": [190, 200, 200, 250], "900 K": [200, 200, 200, 250]}, "c": {"300 K": [6.5, 6.4, 6.3, 4.6], "600 K": [6.5, 6.5, 6.3, 4.7], "900 K": [6.6, 6.6, 6.4, 4.9]}}, "undoped_seebeck_coefficient_microvolt_per_K": {"300 K": 16, "600 K": 29, "900 K": 38}, "undoped_seebeck_coefficient_with_scattering_by_density_of_states_microvolt_per_K": {"300 K": 11, "600 K": 13, "900 K": 11}, "undoped_seebeck_coefficient_by_axis_microvolt_per_K": {"a": {"300 K": 16, "600 K": 30, "900 K": 39}, "c": {"300 K": -19, "600 K": -34, "900 K": -42}}, "undoped_conductivity_over_relaxation_time_1e18_per_ohm_m_s": {"300 K": 130, "600 K": 130, "900 K": 130}, "undoped_conductivity_over_relaxation_time_by_axis_1e18_per_ohm_m_s": {"a": {"300 K": 190, "600 K": 190, "900 K": 200}, "c": {"300 K": 6.5, "600 K": 6.5, "900 K": 6.6}}, "undoped_carriers_of_each_sign_per_cm3": {"300 K": 7.9e+20, "600 K": 8.2e+20, "900 K": 8.5e+20}, "fermi_level_below_the_valence_band_top_eV": {"300 K": [0.19, 0.19, 0.2, 0.31], "600 K": [0.19, 0.19, 0.2, 0.31], "900 K": [0.18, 0.18, 0.19, 0.31]}, "conductivity_mass_in_electron_masses": {"300 K": [0.28, 0.29, 0.29, 0.32], "600 K": [0.29, 0.29, 0.3, 0.32], "900 K": [0.3, 0.3, 0.31, 0.32]}, "seebeck_mass_in_electron_masses": {"300 K": [1.2, 1.2, 1.2, 1.1], "600 K": [1.2, 1.2, 1.2, 1.1], "900 K": [1.2, 1.2, 1.2, 1.1]}, "highest_power_factor_over_relaxation_time_1e10_W_per_m_K2_s": {"300 K": 3.5, "600 K": 14, "900 K": 27}, "doping_at_that_power_factor_per_cm3": {"300 K": 1e+21, "600 K": 1e+21, "900 K": 1e+21}, "seebeck_coefficient_at_that_power_factor_microvolt_per_K": {"300 K": 14, "600 K": 28, "900 K": 40}, "overlap_of_these_bands_eV": 0.65}, "structure": {"cell": {"a": 5.743, "c": 3.392}, "sites": [["Ag", "1a", 0, 0, 0], ["Sr", "2e", 0, 0.5, 0.5], ["Cu", "1c", 0.5, 0.5, 0], ["O", "4j", 0.2666, 0.2666, 0]], "relaxed_in": "r²SCAN", "starting_structure": "a calculated one, made by putting other elements into a structure from the Materials Project or the Crystallography Open Database and relaxing it with the learned potential PET-OMat"}, "ground_state": {"method": "r²SCAN", "program": "dft", "energy_above_hull_meV_per_atom": 11, "magnetic_order": "none"}, "notes_on_the_results": {"notes": ["The bands are r²SCAN's, corrected by a fit to HSE06's own levels at 44 k-points. Near the edges the fit misses a point that is left out of it by about 7 meV, on average.", "The bands have an overlap of 0.65 eV, against an overlap of 0.88 eV in r²SCAN with spin–orbit coupling. A narrow gap or an overlap can change much with the method, and these results with it. HSE06 was made self-consistent on a thin k-mesh, which can widen a narrow gap by about 0.05 eV.", "Within 0.3 eV of their top, the valence bands have maxima at R (2 valleys). Valleys with a barrier of under 15 meV between them count as one.", "BoltzTraP2 interpolated the bands from 699 k-points that symmetry leaves distinct, and misses further points in and around the overlap by about 1 meV.", "If the real crystal has a gap, even HSE06 may leave it too narrow or closed, since the structure was relaxed without one, which can move the bonds that set it.", "The undoped crystal's own electrons and holes change the coefficient by 10 μV/K or more up to 10²¹ per cm³ at 300 K, up to 10²¹ at 600 K and up to 10²¹ at 900 K, and the second set's often at heavier doping and lower temperature too. Those values hang on the overlap, and on giving electrons and holes the same relaxation time.", "The undoped values hang on the overlap, and the coefficient above all on the assumption that electrons and holes have the same relaxation time.", "The values without an axis are for grains of all orientations side by side. It can conduct under 5% as well along c as it does at best, so the coefficient there is of little use, and a few carriers of the other sign can set it.", "The highest power factor is sought among the dopings of 10¹⁷ to 10²¹ per cm³ that give the coefficient the carriers' own sign, and leave the Fermi level within 0.5 eV of the overlap. At 300, 600 and 900 K it is still rising at one of those limits. At 300, 600 and 900 K its coefficient is under 100 μV/K in size, so the carriers' own conduction of heat would leave a poor thermoelectric.", "The remaining notes are on the crystal's structure and ground state.", "The crystal's relaxation began in space group C2/m with 8 atoms in the primitive cell, and ended within 0.03 Å of the higher symmetry of space group P4/mmm.", "By the formula's charges, there are holes on its Cu, its Ag or its anions, which r²SCAN may spread too far. So the real crystal may have moments or a gap, as most other salts with such holes do in our calculations."]}, "run_times": {"this_property": ["r²SCAN+SOC single point with band energies, 11 runs (8 atoms, 432 k-points): from 10 s (bands at 32 k-points) to 21 s (bands at 123 k-points) on 16 vCPUs (AMD EPYC), summing to 3.0 min.", "Gaussian-process model of a hybrid's correction to the bands, 3 runs: 1 to 2 s each on 4 vCPUs (AMD EPYC), summing to 5 s.", "HSE06+SOC single point with band energies, 2 runs (8 atoms, 54 k-points, light settings): 31 s (bands at 18 k-points) and 38 s (bands at 14 k-points) on 16 vCPUs (AMD EPYC).", "BoltzTraP2, band interpolation and Boltzmann transport (8 atoms, 6 bands, 699 irreducible k-points): 25 s on 4 vCPUs (AMD EPYC).", "BoltzTraP2, band interpolation and search for valleys (8 atoms, 6 bands, 699 irreducible k-points): 21 s on 4 vCPUs (AMD EPYC).", "Together these used 70 vCPU-minutes."]}}